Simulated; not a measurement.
{"formula": "Rh6PdPt5", "space_group": "Immm", "property": "Bader charges", "method": {"name": "r²SCAN, with Bader's analysis of the density", "program": "our DFT code", "known_error": "In our tests on over 100 crystals, our DFT code's and VASP's mean charges of an element differed by 0.01 e in the median, and by about 0.3 e at most, in perchlorates, where our DFT code's match a calculation with all the electrons."}, "notes": ["Sites are numbered by element in the order of the structure's list, and are given only where an element's atoms differ by 0.05 e or more.", "A Bader charge is not an oxidation state: in a salt it's usually smaller, and in an alloy it also counts how the atoms share the space.", "Our own script averages the atoms' charges, and gives any maximum of the density on a bond between two like atoms of a non-metal or metalloid to those atoms.", "Electrons between the atoms, as in an electride, count as an atom's unless the density has a maximum there.", "The values leave out spin–orbit coupling."], "caution": "The crystal's structure or ground state is in some doubt; see the notes after the results.", "structure": {"cell": {"a": 3.872, "b": 7.718, "c": 11.619}, "sites": [["Rh", "4g", 0, 0.2502, 0], ["Rh", "8l", 0, 0.2501, 0.3327], ["Pd", "2b", 0, 0.5, 0.5], ["Pt", "2c", 0.5, 0.5, 0], ["Pt", "4i", 0, 0, 0.1663], ["Pt", "4j", 0.5, 0, 0.3338]], "relaxed_in": "r²SCAN", "starting_structure": "a calculated one from the Alexandria database"}, "values": {"mean_charges_e": {"Rh": 0.17, "Pd": 0.02, "Pt": -0.2}, "charges_of_unlike_sites_e": {"Pt1": -0.18, "Pt2": -0.23, "Pt3": -0.19}, "mean_basin_volumes_Å3": {"Rh": 13.6, "Pd": 13.8, "Pt": 15.6}}, "ground_state": {"method": "r²SCAN", "program": "our DFT code", "energy_above_hull_meV_per_atom": 29, "magnetic_order": "ferromagnetic", "kind_of_order_is_decided_in_this_method": false}, "notes_on_the_results": {"notes": ["The remaining notes are on the crystal's structure and ground state.", "The magnetic order is undecided, since the lowest states are too close to rank with confidence. DFT often gives a metal weak moments that the real one lacks, so this one's may not be real.", "The moments vanish in a run with spin–orbit coupling, so the magnetic order that is given may exist only without it."]}, "run_times": {"this_property": ["Our DFT code, r²SCAN single point with Bader charges (12 atoms, 540 k-points, spin-polarised): 81 s on 16 vCPUs (Intel Xeon)."]}}